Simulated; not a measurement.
{"formula": "LiCu5F12", "space_group": "Cmmm", "property": "electric field gradients and quadrupole couplings", "method": {"name": "r²SCAN", "program": "dft", "known_error": "In our tests on 74 crystals, none a known magnet or with a U, 83 quadrupole couplings lay typically 10% from the measured ones, but small ones can be far off, and in four salts with nearly degenerate d orbitals Fe's Mössbauer splittings were mostly 1.6 to 3 times too large."}, "notes": ["The gradients are for atoms at rest. Vzz is the tensor's principal value of largest size. A coupling is the size of eQVzz/h, for the isotope's tabulated quadrupole moment Q (Stone, IAEA, INDC(NDS)-0833, 2021). A site's number counts its element's sites in the structure's order.", "The gradients are those of the magnetic state, whose order, uneven filling of the orbitals or slight distortion can give a site a gradient or an asymmetry that the structure's symmetry forbids. Where it makes a site's atoms differ, the largest is given. An NQR line leaves out the hyperfine field of that order, which would split it.", "The remaining notes are on the crystal's structure and ground state.", "Without a U, r²SCAN can turn an insulating oxide or halide with moments into a metal.", "r²SCAN can give a metal moments that are too large, or that the real one lacks, and can choose the wrong order."], "caution": "Some of these results are doubtful; see the notes after them.", "values": {"sites": {"Li": {"Vzz_1e21_V_per_m2": 0.06, "asymmetry": 0.5, "isotope": "7Li", "quadrupole_coupling_size_MHz": 0.062, "highest_NQR_line_MHz": 0.032}, "Cu1": {"Vzz_1e21_V_per_m2": -17.5, "asymmetry": 0.05, "Vzz_axis": "along a (towards a neighbouring F)", "isotope": "63Cu", "quadrupole_coupling_size_MHz": 93.2, "highest_NQR_line_MHz": 46.6}, "Cu2": {"Vzz_1e21_V_per_m2": -13.2, "asymmetry": 0.1, "Vzz_axis": "along b", "isotope": "63Cu", "quadrupole_coupling_size_MHz": 70.0, "highest_NQR_line_MHz": 35.1}, "Cu3": {"Vzz_1e21_V_per_m2": -18.3, "asymmetry": 0.03, "Vzz_axis": "along a (towards a neighbouring F)", "isotope": "63Cu", "quadrupole_coupling_size_MHz": 97.5, "highest_NQR_line_MHz": 48.7}, "F1": {"Vzz_1e21_V_per_m2": -10.4, "asymmetry": 0.09}, "F2": {"Vzz_1e21_V_per_m2": -11.3, "asymmetry": 0.32}, "F3": {"Vzz_1e21_V_per_m2": -11.4, "asymmetry": 0.16}, "F4": {"Vzz_1e21_V_per_m2": 12.4, "asymmetry": 0.47}}}, "structure": {"cell": {"a": 6.709, "b": 6.803, "c": 8.804}, "sites": [["Li", "2a", 0, 0, 0], ["Cu", "2c", 0.5, 0, 0.5], ["Cu", "4k", 0, 0, 0.3284], ["Cu", "4l", 0, 0.5, 0.1639], ["F", "4h", 0.1857, 0, 0.5], ["F", "4i", 0, 0.3136, 0], ["F", "8n", 0, 0.3134, 0.3336], ["F", "8o", 0.1932, 0, 0.173]], "relaxed_in": "r²SCAN", "starting_structure": "a calculated one from the Materials Project"}, "ground_state": {"method": "r²SCAN", "program": "dft", "energy_above_hull_meV_per_atom": 17, "magnetic_order": "ferromagnetic", "kind_of_order_is_decided_in_this_method": false}, "notes_on_the_results": {"notes": ["By Löwdin's projections, Cu1's d orbitals hold 9.14 electrons, and dxy + dx²−y² − (dxz + dyz)/2 − dz² is −0.52, with z along the axis of Vzz; Cu2's d orbitals hold 9.10 electrons, and dxy + dx²−y² − (dxz + dyz)/2 − dz² is −0.46, with z along the axis of Vzz; Cu3's d orbitals hold 9.04 electrons, and dxy + dx²−y² − (dxz + dyz)/2 − dz² is −0.48, with z along the axis of Vzz. These counts move charge from anions to cations, so they compare only between sites with like neighbours, and to about 0.03 electron. A positive imbalance makes Vzz more positive, but uneven p orbitals, which aren't counted, often outweigh it.", "At Li, F1, F2, F3 and F4, a coarser mesh of k-points may change the gradient by up to a quarter, or by 0.04 × 10²¹ V/m² where it is small.", "The remaining notes are on the crystal's structure and ground state.", "Started from a learned potential's guess instead, DFT relaxes the crystal into another form, with space group P-1 and 10.91 Å³ per atom, which is 4 meV per atom lower.", "The magnetic order is undecided, since the lowest states are too close to rank with confidence."]}, "run_times": {"this_property": ["r²SCAN single point with electric field gradients, 2 runs (18 atoms, spin-polarised): 23 s (432 k-points) and 1.8 min (980 k-points) on 16 vCPUs.", "r²SCAN single point (18 atoms, 512 k-points, spin-polarised): 95 s on 16 vCPUs (Intel Xeon).", "Together these used 60 vCPU-minutes."]}}